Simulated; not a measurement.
{"formula": "Hf2CrB2", "space_group": "P4/mbm", "property": "plasma frequency and Fermi velocity", "method": {"name": "r²SCAN", "program": "The DFT code and BoltzTraP2 26.3.1", "known_error": "In our tests on 28 metals, its plasma frequencies missed the measured ones by 13% in the median and were mostly too high, most of all in the magnets Fe and FeSn, at 1.7 and 2.6 times the measured."}, "notes": ["BoltzTraP2 interpolated the bands from 90 irreducible k-points. The sums over the Fermi surface are at 300 K, without spin–orbit coupling. The plasma frequency is Drude's, unscreened. All electrons are taken to have one mean free path λ, which isn't calculated. Correlations that make electrons heavier are left out.", "These are the figures of the magnetic order that is given, and can change much with that order.", "The remaining notes are on the crystal's structure and ground state.", "r²SCAN puts the magnetic metals Cr, Fe and Co too low in energy beside many of their compounds, so one that has been made can seem unstable, most of all where that element is among its competing phases.", "r²SCAN can give a metal moments that are too large, or that the real one lacks, and can choose the wrong order."], "structure": {"cell": {"a": 6.138, "c": 3.384}, "sites": [["Hf", "4g", 0.1813, 0.6813, 0], ["Cr", "2b", 0, 0, 0.5], ["B", "4h", 0.3929, 0.8929, 0.5]], "relaxed_in": "r²SCAN", "starting_structure": "a calculated one from the Alexandria database"}, "values": {"plasma_frequency_eV": 2.26, "rms_fermi_velocity_1e5_m_per_s": 2.54, "resistivity_times_mean_free_path_1e-16_ohm_m2": 26.3, "lowest_plasma_frequency_eV": 1.87, "highest_plasma_frequency_eV": 2.43, "resistivity_times_mean_free_path_along_best_axis_1e-16_ohm_m2": 21.8, "resistivity_times_mean_free_path_along_worst_axis_1e-16_ohm_m2": 44.6}, "ground_state": {"method": "r²SCAN", "program": "dft", "energy_above_hull_meV_per_atom": 49, "magnetic_order": "antiferromagnetic"}, "notes_on_the_results": {"notes": ["The plasma frequency is 2.43 eV in the ab plane and 1.87 along c, with a root mean square of 2.26. On their own k-mesh, these sums have 0.39 states per eV and atom at the Fermi level.", "The resistivity times λ is 21.8 × 10⁻¹⁶ Ω m² in the ab plane and 44.6 along c, with a harmonic mean of 26.3."]}, "run_times": {"this_property": ["r²SCAN single point with band energies, 3 runs (20 atoms, 320 k-points, spin-polarised): from 24 s (bands at 42 k-points) to 2.7 min (bands at 320 k-points) on 16 vCPUs, summing to 4.4 min.", "BoltzTraP2, band interpolation and Boltzmann transport, 2 runs (20 atoms, 16 bands): 4 s (42 irreducible k-points) and 4 s (90 irreducible k-points) on 4 vCPUs (AMD EPYC).", "Together these used 70 vCPU-minutes."]}}